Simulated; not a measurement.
{"formula": "BAs", "space_group": "F-43m", "property": "relaxed structure and ground state", "method": {"name": "PBE", "program": "VASP 6.6.1", "in_general": "The crystal is relaxed with density functional theory in VASP, a plane-wave PAW code, using PBE, a GGA functional, with spin. DFT starts from a learned potential's guess (PET-MAD or PET-OMat) where that lies near the starting structure, and from the starting structure too where the guess goes far. A few collinear magnetic orders are tried wherever a moment survives, and the relaxation keeps the starting symmetry unless such an order lowers it. All this is at 0 K, for perfectly ordered crystals, without zero-point energy, spin–orbit coupling, a Hubbard U or long-range dispersion forces. VASP gives the energies, forces and stresses, and our own optimiser moves the atoms and the cell, with the stress corrected for the finite cutoff."}, "values": {"volume_Å3_per_atom": 13.88, "density_g_per_cm3": 5.13, "formation_energy_eV_per_atom": -0.029, "band_gap_eV": 1.21, "least_direct_gap_eV": 3.26, "magnetic_order": "none"}, "structure": {"cell": {"a": 4.806}, "sites": [["B", "4a", 0, 0, 0], ["As", "4c", 0.25, 0.25, 0.25]], "relaxed_in": "PBE", "starting_structure": "a measured one from the Crystallography Open Database", "before_relaxation": {"space_group": "F-43m", "cell": {"a": 4.777}, "sites": [["B", "4a", 0, 0, 0], ["As", "4c", 0.25, 0.25, 0.25]]}}, "measured": ["Measured at an unlisted temperature: a = 4.777 Å (Wyckoff, Crystal Structures, volume 1, 1963; COD 9008833). The relaxed volume is 1.8% larger."], "notes_on_the_results": {"notes": ["Relaxed BAs: space group F-43m, 2 atoms in the primitive cell, 13.88 Å³ per atom, 5.13 g/cm³", "Neighbours: B has 4 As at 2.08 Å. As has 4 B at 2.08 Å.", "Formation energy: −0.029 eV per atom, from α-rhombohedral B (space group R-3m) and grey As (space group R-3m).", "Magnetism: no moments survive from a start with parallel spins.", "Band gap (PBE): 1.21 eV, indirect, from Γ to a point near k = (0.78, 0, 0). The least direct gap is 3.26 eV, at Γ. Here k is in the reciprocal axes of the conventional cell."]}, "run_times": {"this_calculation": ["VASP, PBE single point, 2 runs (2 atoms): 6 s (9×9×9 k-mesh) and 10 s (6×6×6 k-mesh, spin-polarised, light settings) on 16 vCPUs.", "The learned potential PET-OMat, finite-difference Hessian to precondition DFT's relaxation (2 atoms): 7 s on 4 vCPUs (AMD EPYC).", "VASP, PBE relaxation (2 atoms, 6×6×6 k-mesh, 2 steps): 6 s on 16 vCPUs (AMD EPYC).", "VASP, PBE single point with band energies (2 atoms, 7×7×7 k-mesh, bands at 81 k-points): 9 s on 16 vCPUs (AMD EPYC).", "Together these used 8.7 vCPU-minutes."]}}